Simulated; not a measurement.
{"property": "adsorption energy", "adsorbate": "CO", "adsorbate_name": "carbon monoxide", "adsorbate_formula": "CO", "surface": "bare TiC(100)", "series": ["Adsorption of CO on the bare (100) faces of cubic nitrides and carbides, changing the compound"], "definition": "The energy of the slab with one adsorbate, less those of the relaxed clean slab and the free adsorbate, so that a negative one means binding. It has no zero-point, thermal or spin–orbit term.", "method": "Plane-wave PAW DFT, with a dipole correction and Gaussian smearing of 0.2 eV, extrapolated to none. r²SCAN+rVV10 relaxed the slabs at a cutoff of 570 eV with a shifted 2×2 mesh, and their energies are single points with a Γ-centred 3×3 mesh. rev-vdW-DF2, vdW-DF2 and RPBE each relaxed the lowest structure and its references again, with no search of its own (so a looser form may be lower in it) and with the slab scaled to its own lattice, at 510 eV (570 for vdW-DF2). The free adsorbate is in a box, at Γ with 0.01 eV of smearing. The DFT code's cutoffs are the middle of a smooth edge, and its single points have its search for lower electronic states. The slab's runs have no spin.", "slab": "The slab was cut from the bulk crystal, with 4 atomic layers. The lowest 2 are held at the bulk's places. Its cell has 52 Ti and 52 C, and one adsorbate on one side, which is 0.82 per nm².", "search": "The learned potential PET-MAD with D3 and another learned potential proposed poses from 208 starts and 24 further moves. DFT took a few steps in 8 trials, and went on to relax 2. The search was for the whole molecule, and didn't look for its reactions, whose products may lie much lower. Starts were put in contact, so a barrier may lie between the gas and a structure here.", "known_errors": "Against 5 measured energies of small molecules on RuO₂, IrO₂ and TiN, r²SCAN+rVV10 failed our check. It missed them by 0.47 eV on average (41% of their mean), mostly binding too strongly. The other methods' errors in the energies were 31% in rev-vdW-DF2, 17% in vdW-DF2 and 36% in RPBE. Against the RPA on its own structures, on Cu, Ru, Mo and TiN, r²SCAN+rVV10 bound molecules more strongly by 0.42 eV on average (44%, in 38 cases), and atoms and radicals by 0.45 eV (12%, in 17). rev-vdW-DF2 did so by 21% and 13%. In 70 random cases, two searches that were at least as thorough as this one differed by over 0.05 eV in five (by up to 1.2 eV, or about 50%), and in a sixth only one of them found a minimum with the molecule whole. So a lower structure is missed in a few per cent or more. In 25 cases, 1.3 to 2 times the area moved the energy by 0.02 eV on average (1%), and 0.19 at most. On ten metallic faces two more held layers moved CO's and O's energies by 0.06 eV on average (2%), and by 0.13 at most.", "adsorption_energy_eV": {"r²SCAN+rVV10": -1.66, "rev-vdW-DF2": -1.49, "vdW-DF2": -1.22, "RPBE": -1.18}, "agreement": "The 4 functionals agree on the sign. They span 0.48 eV, or 29% of r²SCAN+rVV10's value.", "log10_of_the_desorption_rate_per_s": {"about": "Only an estimate, which takes the binding energy for the barrier. Its prefactor of 1e15 per second is assumed, and could be off by two or three powers of ten. Each 0.1 eV of error in the energy is about another, and r²SCAN+rVV10 mostly binds too strongly, so the true rate is probably higher, and may lie outside the range. A reaction may come first.", "150 °C": {"r²SCAN+rVV10": -5, "range_over_the_functionals": [-5, 1]}, "300 °C": {"r²SCAN+rVV10": 0, "range_over_the_functionals": [0, 5]}}, "in_r²SCAN+rVV10": {"geometry": {"about": "A bond here is a distance within 0.4 Å of the sum of two covalent radii, or 0.3 Å with H.", "binding": "Its C is bonded to 1 C of the surface.", "bonds_to_the_surface": {"adsorbate C to surface C (which had bonds to 5 Ti)": {"ang": [1.31], "bond_index_ICOBI": [1.74]}}, "height_of_its_lowest_C_over_the_outermost_C_and_Ti_ang": 1.59, "its_most_changed_bonds_free_and_adsorbed_ang": {"C–O": [[1.126, 1.176]]}, "largest_move_in_the_slab_but_for_H_ang": {"C": 0.23}, "shortest_distance_to_its_periodic_images_ang": 11.02}, "parts_of_the_energy_eV": {"straining_the_slab": 0.63, "straining_the_adsorbate": 0.14, "joining_the_two_in_those_shapes": -2.43}, "rVV10's_term_within_the_whole_eV": -0.13, "bader_charges_e": {"net_on_the_adsorbate's_atoms": -0.59, "at_its_closest_bonds_before_and_after": {"adsorbate C": [1.21, 0.57], "surface C (which had bonds to 5 Ti)": [-1.74, -0.74]}}, "dipole_of_the_free_adsorbate_debye": 0.18, "work_function_clean_and_covered_eV": [4.51, 4.64], "vibrations": {"about": "Harmonic and unscaled. The slab is fixed but for atoms bonded to the adsorbate (unless 6.5 or more times as heavy as their partner), so some modes are partly the slab's. The zero-point change is with all of it fixed. The adsorbed list has only modes with over 12% of their kinetic energy on the adsorbate. Modes against the surface are rough, and those under 100 cm⁻¹ aren't listed.", "free_per_cm": [2196], "adsorbed_per_cm": [2076, 1215, 592, 592, 434, 434, 158], "change_of_zero_point_energy_on_adsorption_eV": 0.1}, "other_relaxed_structures": [{"binding": "Its C is bonded to 1 Ti of the surface.", "closest_bonds": ["adsorbate C to surface Ti (which had 5 C among its neighbours), 2.21 Å"], "energy_from_the_same_zero_eV": -0.77}], "structure": {"about": "In Å, from the slab's nearest atom, with z along the outward normal.", "cell_ang": [[11.016, 0.0, 0.0], [0.0, 11.016, 0.0], [0.0, 0.0, 24.0]], "adsorbate": ["C 0.00 0.00 1.31", "O 0.00 0.00 2.49"], "nearest_atoms_of_the_slab": ["C 0.00 0.00 0.00", "Ti 2.21 0.44 -0.33", "Ti 0.44 -2.21 -0.33", "Ti -0.44 2.22 -0.33", "Ti -2.22 -0.44 -0.33", "C 1.71 2.56 -0.24", "C 2.56 -1.71 -0.24", "C -2.56 1.71 -0.24", "C -1.71 -2.56 -0.24", "Ti 0.00 0.00 -2.47"]}}, "as_the_other_functionals_relaxed_it": {"rev-vdW-DF2": {"lattice_longer_by_percent": 0.0, "bond_from_its_C_to_C_ang": 1.32}, "vdW-DF2": {"lattice_longer_by_percent": 2.0, "bond_from_its_C_to_C_ang": 1.31}, "RPBE": {"lattice_longer_by_percent": 0.9, "bond_from_its_C_to_C_ang": 1.32}}, "orbital_levels_from_the_vacuum_eV": {"about": "An empty level within 1.2 eV of the vacuum is left out.", "r²SCAN+rVV10": {"free_adsorbate": {"highest_filled": -9.43, "lowest_empty": -1.61}}}, "runs_below": "They are those on the slab with its adsorbate, and any that ran out of memory. The references' had like inputs, and are left out with their warnings. The first steps were stopped after six on purpose, which the DFT code can call a failure.", "run_times": ["relaxations with a learned potential, and not DFT (106 atoms): 8 s on one shared H100.", "search for poses with the learned potential PET-MAD-S 1.6.0 and D3 (106 atoms): 867 s on 16 vCPUs (AMD EPYC).", "r²SCAN+rVV10 first steps from several poses in the DFT code, 2 runs (106 atoms): 1,033 to 1,233 s each on 8 vCPUs (Intel Xeon).", "r²SCAN+rVV10 forces at displaced structures, for vibrations, in the DFT code (106 atoms): 968 s on 8 vCPUs (AMD EPYC).", "run in the DFT code that needed more memory, 2 runs: 390 to 455 s each on 8 vCPUs (AMD EPYC).", "r²SCAN+rVV10 single point (106 atoms): 552 s on 16 vCPUs (Intel Xeon).", "r²SCAN+rVV10 single point (106 atoms): 287 s on 8 vCPUs (AMD EPYC).", "rev-vdW-DF2 relaxation (106 atoms): 219 s on 8 vCPUs (Intel Xeon).", "rev-vdW-DF2 single point (106 atoms): 95 s on 8 vCPUs (AMD EPYC).", "vdW-DF2 relaxation (106 atoms): 305 s on 8 vCPUs (Intel Xeon).", "vdW-DF2 single point (106 atoms): 148 s on 8 vCPUs (AMD EPYC).", "RPBE relaxation (106 atoms): 89 s on 8 vCPUs (AMD EPYC).", "RPBE single point (106 atoms): 85 s on 8 vCPUs (AMD EPYC)."]}